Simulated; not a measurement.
{"material": "amorphous La₆₁Zr₃₉ oxide", "nominal_atomic_percent": {"La": 22.63, "O": 62.89, "Zr": 14.47}, "how_its_cells_were_made": "The learned potential PET-MAD-S 1.6 cooled 6 melts of about 97 atoms (starting temperature 3900 to 4500 K) at 87 to 300 K/ps, with its pressure corrected to DFT's, to 45% of their starting temperature, and then to 300 K in a few ps. VASP, in r²SCAN+rVV10 without spin, then relaxed each glass's atoms and volume at 0 K. Springs kept the hot anions from pairing. So fast a quench leaves more disorder than a real glass has, and the composition may really crystallise or unmix.", "cell": "Number 1 of 6. One cell's values scatter about the glass's.", "atoms_in_the_cell": {"La": 22, "O": 61, "Zr": 14}, "structure": {"method": "A learned potential's quench, last relaxed in r²SCAN+rVV10 by our DFT code.", "cubic_cell_side_angstrom": 11.316, "positions_angstrom": {"La": [[10.93, 8.36, 6.01], [3.48, 2.92, 8.8], [5.49, 5.04, 0.32], [10.52, 8.67, 1.93], [2.96, 2.52, 5.22], [8.15, 2.33, 6.56], [1.93, 10.96, 2.79], [5.59, 8.49, 2.96], [9.25, 10.38, 9.13], [1.66, 10.63, 10.02], [5.47, 5.25, 6.66], [7.19, 2.39, 9.77], [4.35, 1.62, 0.95], [3.35, 8.44, 5.97], [7.66, 7.72, 11.05], [7.54, 11.25, 1.16], [3.84, 5.39, 3.4], [8.47, 10.54, 4.63], [10.76, 2.52, 3.86], [1.53, 3.95, 0.95], [8.27, 6.19, 3.87], [8.93, 5.53, 8.26]], "O": [[3.11, 4.45, 6.58], [0.83, 1.91, 1.95], [10.57, 9.87, 4.02], [10.0, 1.03, 5.76], [7.22, 4.14, 7.68], [5.49, 2.07, 8.01], [0.3, 10.84, 0.65], [11.16, 0.5, 8.6], [10.96, 6.49, 7.57], [1.31, 9.93, 6.36], [1.84, 3.94, 3.62], [4.15, 0.58, 6.24], [3.42, 10.78, 0.63], [6.16, 9.28, 0.74], [9.47, 1.05, 2.34], [3.77, 3.92, 1.47], [3.89, 11.09, 9.04], [8.84, 9.4, 6.69], [5.48, 7.13, 10.45], [6.54, 2.19, 1.75], [6.46, 5.06, 2.65], [0.03, 8.97, 8.9], [4.23, 6.99, 1.67], [6.08, 10.01, 6.14], [1.5, 2.02, 7.29], [3.94, 1.2, 3.36], [8.96, 9.53, 0.15], [6.78, 1.4, 4.82], [7.54, 6.69, 6.34], [8.37, 3.66, 4.39], [1.63, 8.78, 2.35], [10.73, 3.18, 11.09], [7.61, 0.57, 8.07], [2.17, 7.05, 7.97], [0.04, 4.49, 5.48], [8.99, 6.61, 1.42], [9.0, 0.96, 10.75], [1.76, 1.94, 10.33], [6.46, 10.67, 3.18], [7.9, 8.41, 3.51], [4.49, 5.06, 8.89], [5.94, 0.41, 10.84], [8.22, 7.8, 8.83], [10.62, 4.52, 2.33], [0.56, 8.01, 0.03], [1.13, 4.3, 8.67], [4.98, 7.54, 7.54], [10.44, 7.02, 4.0], [6.22, 9.65, 8.93], [10.35, 5.95, 10.28], [7.85, 4.65, 10.83], [9.67, 3.15, 8.35], [4.79, 7.01, 4.76], [5.12, 3.75, 4.69], [1.66, 6.08, 2.09], [5.08, 3.04, 10.57], [1.68, 6.71, 5.2], [1.2, 1.06, 4.68], [3.89, 9.78, 4.08], [2.34, 6.16, 10.62], [3.19, 8.66, 10.35]], "Zr": [[5.12, 0.06, 4.54], [7.01, 8.43, 7.29], [1.31, 5.32, 6.89], [0.5, 0.45, 6.49], [9.59, 4.93, 0.48], [0.13, 2.59, 9.04], [2.4, 7.62, 0.9], [0.56, 5.64, 3.78], [5.5, 0.08, 7.79], [10.63, 1.23, 0.73], [6.65, 3.11, 3.51], [4.91, 9.92, 10.59], [3.88, 6.89, 9.24], [0.58, 7.15, 9.49]]}}, "density": {"method": "The volume that VASP's r²SCAN+rVV10 gave after the learned potential's quench.", "known_error": "It was 4% from the measured density (root mean square) in 45 oxide glasses and dense films.", "g_per_cm3": 6.08}, "thermal_conductivity": {"method": "Calculated by the harmonic theory of Allen and Feldman, in r²SCAN+rVV10 without spin, by our plane-wave PAW DFT code. That relaxed the cell's atoms again at its volume, to 0.003 eV/Å, and found its force constants by perturbation theory, at 500 eV and Γ. They were interpolated to 4×4×4 wavevectors, with the long-ranged forces of the Born charges. A mode's diffusivity sums its couplings to the others by the heat flux, and we gave that sum's delta function a Gaussian's standard deviation of 0.94 meV, which is four spacings of the lower half of the modes. The modes have Bose–Einstein statistics, and the structure is frozen at every temperature. Anharmonicity, the long free paths of sound waves, any electrons' heat and a film's interfaces are left out.", "known_error": "It usually reads low, and it failed its check on films. For about 55 bulk oxide glasses at room temperature, it gave a median 0.8 of the measured value, and 0.65 to 1.1 for eight in ten. About a quarter of those were measured as diffusivities, which we multiplied by our own heat capacities. For 19 oxide and nitride films the median was 0.8 too, but that range was 0.5 to 1.6, and it predicted the changes between one laboratory's films no better than assuming none. In–Zn and In–Ga–Zn oxides read 0.45 to 0.75, and no oxide of Hf or Zr could be checked. Other temperatures are nearly unchecked, and the cold values can be much lower still, as Si₃N₄'s was at 100 K.", "cautions": ["Some of these results are doubtful; see the notes after them."], "at_300_k_w_per_m_k": 0.813, "along_x_y_and_z_at_300_k_w_per_m_k": [0.794, 0.832, 0.813], "by_temperature_w_per_m_k": {"100 K": 0.436, "150 K": 0.591, "200 K": 0.696, "250 K": 0.766, "300 K": 0.813, "400 K": 0.868, "500 K": 0.897, "600 K": 0.914}, "notes_on_the_results": {"cautions": ["In this cell, some interpolated modes away from Γ are imaginary, and are left out."]}}, "dielectric_response": {"method": "Perturbation theory in r²SCAN+rVV10 by our DFT code, on a shifted 2×2×2 mesh, with the ions' part from the harmonic modes at Γ. One soft mode can dominate that part in a cell.", "known_error": "These weren't themselves checked against measurements. In 356 oxide cells both constants were a median 2% above those of a method in VASP, whose static constant erred by about 25% against measured oxides. That one was 1.6 to 1.8 times too high for five of nine films with much La or Zr, and only 0.4 to 0.6 of the four highest measured constants, those of Nb₂O₅, SrTa₂O₆, LaLuO₃ and a bismuth borate.", "electronic_dielectric_constant": 4.46, "static_dielectric_constant": 32.3, "mean_born_charges_e": {"La": 4.19, "O": -2.65, "Zr": 4.96}}, "notes_on_the_results": {"remarks": ["3 of the 6 melts showed Bragg peaks at first, and ended amorphous only when cooled again, faster."]}, "run_times": ["r²SCAN+rVV10 relaxation, perturbation theory with a field and Allen–Feldman sums in our DFT code (97 atoms): 629 s on 16 vCPUs (AMD EPYC)."]}